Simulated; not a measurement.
{"formula": "LaRu2Ge2", "space_group": "I4/mmm", "property": "shifts of the vibrations at Γ with pressure", "method": {"name": "harmonic modes at Γ, from force constants by perturbation theory in r²SCAN, in cells with 2% less and more volume, with the shape and atoms relaxed", "program": "The DFT code, with our own scripts for the modes and their slopes", "known_error": "In our only test on a metal, Sb, the slope was nearly twice the measured one, while in 14 insulators without moments, half of 62 measured slopes, all under 10 cm⁻¹ per GPa, were met within 0.4."}, "notes": ["A Grüneisen parameter is −d ln ν/d ln V, and a slope is that times the frequency over the bulk modulus, both at zero pressure and 0 K.", "In our tests, two codes' Grüneisen parameters differed by up to 0.15 for lines above 170 cm⁻¹, and mostly by up to 0.4 for those from 90 to 150, and none under 90 was compared. For a line near 90 cm⁻¹ that pressure softens fast, they were −5.9 and −4.4.", "In our tests on 20 non-magnetic metals in r²SCAN, 1.5 times the k-points along each axis changed the highest line's Grüneisen parameter by 3% or less in 18, and by 10 and 14% in the other two.", "The k-points can move a metal's low modes far: in our tests a denser mesh raised one by half in one metal, and made a large imaginary one real in another."], "caution": "Some of these results are doubtful; see the notes after them.", "values": {"highest_mode_slope_cm-1_per_GPa": 2.6, "highest_mode_gruneisen_parameter": 1.13, "least_gruneisen_parameter_of_modes_from_50_cm-1": 0.8, "modes": [{"frequency_cm-1": 103, "symmetry": "A2u", "allowed_in": "infrared", "gruneisen_parameter": 2.9, "slope_cm-1_per_GPa": 2.5, "kinetic_energy_and_motion": "La 71%, Ru 18%"}, {"frequency_cm-1": 107, "symmetry": "Eu", "allowed_in": "infrared", "gruneisen_parameter": 2.6, "slope_cm-1_per_GPa": 2.3, "kinetic_energy_and_motion": "La 71%, Ru 22%"}, {"frequency_cm-1": 147, "symmetry": "Eg", "allowed_in": "Raman", "gruneisen_parameter": 0.8, "slope_cm-1_per_GPa": 0.9, "kinetic_energy_and_motion": "Ge 51%, Ru 49%"}, {"frequency_cm-1": 164, "symmetry": "B1g", "allowed_in": "Raman", "gruneisen_parameter": 1.5, "slope_cm-1_per_GPa": 2.1, "kinetic_energy_and_motion": "Ru 100%"}, {"frequency_cm-1": 215, "symmetry": "A1g", "allowed_in": "Raman", "gruneisen_parameter": 2.22, "slope_cm-1_per_GPa": 3.9, "kinetic_energy_and_motion": "Ge 100%"}, {"frequency_cm-1": 238, "symmetry": "A2u", "allowed_in": "infrared", "gruneisen_parameter": 1.17, "slope_cm-1_per_GPa": 2.3, "kinetic_energy_and_motion": "Ge 59%, Ru 41%; stretches Ru–Ge"}, {"frequency_cm-1": 263, "symmetry": "Eu", "allowed_in": "infrared", "gruneisen_parameter": 1.12, "slope_cm-1_per_GPa": 2.4, "kinetic_energy_and_motion": "Ge 63%, Ru 37%; stretches Ru–Ge"}, {"frequency_cm-1": 284, "symmetry": "Eg", "allowed_in": "Raman", "gruneisen_parameter": 1.13, "slope_cm-1_per_GPa": 2.6, "kinetic_energy_and_motion": "Ru 51%, Ge 49%; stretches Ru–Ge"}], "bulk_modulus_GPa": 122, "percent_change_of_axes_for_1_percent_of_volume": {"a": 0.25, "c": 0.49}}, "structure": {"cell": {"a": 4.309, "c": 10.135}, "sites": [["La", "2a", 0, 0, 0], ["Ru", "4d", 0, 0.5, 0.25], ["Ge", "4e", 0, 0, 0.3625]], "relaxed_in": "r²SCAN", "starting_structure": "a calculated one from the Materials Project"}, "ground_state": {"method": "r²SCAN", "program": "dft", "energy_above_hull_meV_per_atom": 0, "magnetic_order": "none"}, "notes_on_the_results": {"notes": ["If it's really a metal, free electrons largely hide the infrared lines.", "A separate calculation of its harmonic spectrum, by frozen waves, found no imaginary mode at its own wavevectors."]}, "run_times": {"this_property": ["r²SCAN relaxation in a fixed cell, 5 runs (5 atoms, 972 k-points): from 11 s (2 steps) to 17 s (3 steps) on 4 vCPUs (AMD EPYC), summing to 68 s.", "r²SCAN DFPT Γ-point phonons with their ground state, 3 runs (5 atoms, 972 k-points): 2.0 to 2.4 min each on 16 vCPUs (AMD EPYC), summing to 6.6 min.", "Together these used 1.8 vCPU-hours."]}}